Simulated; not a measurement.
{"title": "A matched pair for the selective deposition of HfO₂: Hf(NEtMe)₄, with no inhibitor, on H-covered Ru and on SiO₂", "precursor": "Hf(NEtMe)₄ [tetrakis(ethylmethylamido)hafnium]", "series": ["Selective deposition: Hf(NEtMe)₄ [tetrakis(ethylmethylamido)hafnium], with no inhibitor, on two surfaces. The first is each member in turn, and the second is amorphous SiO₂ with 4.1 OH per nm²", "Selective deposition: each precursor, with no inhibitor, on two surfaces. The first is Ru(0001), with a full layer of H in fcc hollows, and the second is amorphous SiO₂ with 4.1 OH per nm²"], "method": "Plane-wave PAW DFT, on periodic slabs. Learned potentials quenched any glass and proposed the poses and paths, and r²SCAN+rVV10 refined the lowest, so it gives the structures, bond lengths and charges. The other functionals' energies are single points on those structures, with hybrids only where the slab has a gap. A lower pose or path may exist, and only a few sorts of first reaction were searched.", "known_errors": "Such calculations failed our test of whether they predict a measured selectivity. A kinetic rule, which we fixed beforehand, turned their energies into a call of growth on one surface, on the other, or with no selectivity. It was right for 22 of 50 published cases (44%), where always saying “no selectivity” is right for 25. Of the 25 selective cases it got 6 and had 3 backwards, and it called 9 of the other 25 selective. Where all the functionals agreed it was right for 19 of 38. On 24 further cases it got 11, as does that same guess. This tests the slabs, the energies and that rule together, and says nothing of any one energy's accuracy. The simpler comparisons of rates that are given here weren't tested themselves, and neither they nor the methods' agreement should be read as a forecast of whether or where a film grows. Each surface is one small, ideal patch, which is taken to stay as it is. A rate is that of the most reactive site that was found, however scarce, so a face with few such sites can seem as reactive as one with many. Steps, grain boundaries, dirt, later reactions, the precursor's decomposition in the gas and the growth of nuclei are left out, so a ratio of first steps' rates isn't a film's selectivity. This method's transition states missed our check against measurements: r²SCAN+rVV10 put 18 of 19, mostly of small molecules on silicon and metals, lower against the gas than experiments do, and was off by 0.38 eV on average (76% of their mean size, or 3.7 decades in a rate at 250 °C), and rev-vdW-DF2 by 0.30 eV (59%). A second check judged r²SCAN+rVV10's mean errors by pass marks that we fixed beforehand. Its measurements are mostly of small molecules, and its desorptions mostly of weakly bound ones, near 200 K. The 55 free-energy barriers to desorption from metals were 22% off, mostly too high, which passes, but is no better than guessing one value for all (rev-vdW-DF2 was 30% off, mostly too low, and misses). Without Au and Ag r²SCAN+rVV10's error is 32%, which would miss. The 31 on bare oxides and graphite were 18% off, which passes (rev-vdW-DF2 was 29% off, and misses). The 20 prefactors of desorption were 1.5 decades off, mostly too high, which only just passes, but is no better than guessing one value for all. The 16 free-energy barriers to a first reaction on metals were 26% off, mostly too low, which misses (rev-vdW-DF2 was 26% off, mostly too low, and misses). The 14 free-energy barriers to a layer's decomposition on metals were 51% off, mostly too high, which misses, and is no better than guessing one value for all (rev-vdW-DF2 was 50% off, and misses). The worst was four times too high, in a perfect layer that left its fragments no free site, and 3 more layers gave no value. The 10 chances that a precursor reacts at a collision were 4.2 decades off, too high in 8, which misses, and is no better than guessing one value for all (rev-vdW-DF2 was 4.0 decades off, too high in 8, and misses). About half of those references are our estimates from the dose that saturates a face, whereas the calculation is for its best site. The 12 chances that H₂ or CH₄ reacts at a collision with a metal were 1.6 decades off, too high in 12, which passes (rev-vdW-DF2 was 1.0 decades off, too high in 10, and passes). The 43 full layers' densities were 27% off, which misses. On metals the outcome was right for 42 of 43 molecules that react on heating, and 18 of 27 that leave whole, which misses. Another 5 of its slowest cases hadn't ended. No rate was checked for a precursor of Mo, Ru or Hf, on a native oxide, or for any precursor on a layer. The SiO₂ slab isn't in its lowest form. The values here count from the slab as it was prepared, unless they say otherwise.", "definitions": "Energies are electronic ones, in eV, with no zero-point term. A binding energy, a top and a reaction energy count from the surface and the molecule apart, and are negative where they lie lower. A reaction's top is its highest saddle, or what stands in for one, and its products may lie higher still. Its barrier is that top above the whole molecule's bound state, as it's given. No barrier was searched between that state and the gas or a path's start, so the desorption barrier is taken as the binding's size. A reaction's values are those of the site where its path was followed, and its product may lie lower at another. A table of the fastest reaction's rates takes each method's own fastest at each temperature. A star marks what is bound to the surface, and ·H a molecule or ligand that has taken up a hydrogen.", "rates": {"about": "Rates are by transition-state theory, from each named method's energies on r²SCAN+rVV10's structures, with a value for each temperature. The spread is the range of the methods' logarithms. rev-vdW-DF2 and optB88-vdW are close kin, so their agreement shows little. Gases are ideal, with their translation, rigid rotation, symmetry number and spin. Calculated vibrations are r²SCAN+rVV10's harmonic ones, of the whole molecule and of the surface's light atoms that it engages. A small imaginary one counts as real, and any under 50 cm⁻¹ is raised to that. Estimated vibrations come from a rule of ours, which turns a gas's rigid motions into soft vibrations and is fitted to calculated ones, so their prefactors are only typical ones. On 919 calculated states, most of them outside that fit, it misses the free energy's thermal part by 12% on average (about 13-fold in a rate at 280 °C), and by far more with bulky ligands, so it's shifted to match a like calculated state where there is one. Every site is taken to cover 0.2 nm², to match the calculated one, to ignore its neighbours and to trap each molecule that strikes it while it's empty. Desorption follows from that by detailed balance. “At once” marks a constant over kT/h, about 10¹³ s⁻¹, where this theory fails and no spread is given. A reaction's rate is how fast an unreacted site is converted for good, if that were its only reaction. A product can fall back until its by-product leaves, or until a further step uses it up, which is assumed to take a second. Only the time that a site spends unreacted is counted, so a rate can exceed that step's. A reaction with no barrier, whose product lies below the bound molecule, is taken straight from the gas, with no wait as that molecule, so its rate is an upper limit. An H atom that splits off an arriving molecule on a metal is assumed not to return. The rate includes the wait for a molecule, so it can't exceed the collisions, and methods that all reach that limit may still differ on the barrier. Tunnelling, other conformers and a weakly bound molecule's free gliding are left out, so the spread isn't the whole error. These are single steps on an ideal face, and not rates of growth.", "celsius": [150, 250, 350], "pressures_Pa": {"precursor": 10}}, "surfaces": {"H-covered Ru": {"is": "Ru(0001), with a full layer of H in fcc hollows", "work_function_eV": {"r²SCAN+rVV10": 5.07}}, "SiO₂": {"is": "amorphous SiO₂ with 4.1 OH per nm²", "note": "This is one patch of 1.5 nm² of one glass, whose sites differ from each other and from other patches'. It has strained small rings, and hollows about 5 Å deep.", "slab's_band_edges_from_the_vacuum_eV": {"r²SCAN+rVV10": {"highest_filled": -8.15, "lowest_empty": -1.93}, "HSE06-D3(BJ)": {"highest_filled": -9.09, "lowest_empty": -1.75}}}}, "precursor_on_the_clean_surfaces": {"H-covered Ru": {"cell": "1.01 nm², 80 atoms before the gas, 3×3 k-points and 510 eV", "doubts": ["A ligand's leaving with one of the face's H wasn't among the sorts that were searched, and its top might be lower.", "Some of these results are doubtful; see the notes after them."], "whole_molecule": {"held_by": "no bond or hydrogen bond, going by distances", "shortest_distances_Å": {"its H to the face's Ru": 2.87}, "bader_charge_of_the_bound_molecule_e": 0.12, "binding_energy_eV": {"r²SCAN+rVV10": -1.25, "rev-vdW-DF2": -1.06, "optB88-vdW": -1.42, "spread": "0.36 eV (29%)"}, "vibrations": "calculated", "desorption": {"log10_prefactor_per_second_at_250_C": 19.3, "log10_rate_constant_per_second": {"r²SCAN+rVV10": [5.4, 8.1, 9.9], "rev-vdW-DF2": [7.7, 9.9, 11.4], "optB88-vdW": [3.4, 6.5, 8.5], "spread": [4.3, 3.4, 2.9]}}}, "fastest_reaction_by_r²SCAN+rVV10_at_250_C": {"equation": "Hf(NEtMe)₄ → C₁₂H₃₁HfN₄* + H*, by C–H scission", "doubts": ["Some of these results are doubtful; see the notes after them."], "sort": "scission of one of its C–H bonds", "lengths_at_its_top_Å": {"C–H, parting": 2.65}, "bader_charge_of_the_gas's_atoms_at_its_end_e": 0.48, "barrier_eV": {"r²SCAN+rVV10": 1.08, "rev-vdW-DF2": 1.1, "optB88-vdW": 1.21, "spread": "0.13 eV (12%)"}, "top_eV": {"r²SCAN+rVV10": -0.17, "rev-vdW-DF2": 0.04, "optB88-vdW": -0.21, "spread": "0.25 eV (147%)"}, "reaction_energy_eV": {"r²SCAN+rVV10": -0.79, "rev-vdW-DF2": -0.54, "optB88-vdW": -0.86, "spread": "0.32 eV (41%)"}, "vibrations": "calculated", "log10_prefactor_per_second_at_250_C": 12.4, "notes_on_the_results": {"doubts": ["By r²SCAN+rVV10 at 250 °C its H could return within a second, so its rate holds only if that H is carried off.", "On its path the molecule comes near its periodic image, so the values include that contact.", "Its reaction energy is that of a lower form of the product, to which no way was calculated."]}}, "log10_rate_of_the_fastest_reaction_per_site_per_second": {"r²SCAN+rVV10": [-0.8, -1.2, -1.5], "rev-vdW-DF2": [-3.2, -3.2, -3.2], "optB88-vdW": [-1.0, -0.8, -1.2], "spread": [2.4, 2.4, 2.0]}, "other_reactions": [{"equation": "Hf(NEtMe)₄ → Hf(NEtMe)₃* + NEtMe*", "doubts": ["Some of these results are doubtful; see the notes after them."], "r²SCAN+rVV10": {"reaction_energy_eV": -0.75}, "notes_on_the_results": {"doubts": ["At 250 °C its product mostly falls back.", "Another proposed path, which might be lower, came to nothing in DFT.", "On its path the molecule comes near its periodic image, so the values include that contact.", "Its reaction energy is that of a lower form of the product, to which no way was calculated."]}}], "notes_on_the_results": {"doubts": ["The bound molecule comes within 2.6 Å of its periodic image, so its energy includes that contact."]}}, "SiO₂": {"cell": "1.45 nm², 101 atoms before the gas, 1×1 k-points and 540 eV", "whole_molecule": {"held_by": "1 bond between its N and the face's Si, 1 bond between its Hf and the face's O and 1 hydrogen bond between its N and the face's H", "shortest_distances_Å": {"its N to the face's Si": 1.88, "its Hf to the face's O": 2.26, "its N to the face's H": 1.71}, "its_most_stretched_bond": "Hf–N, by 10%", "bader_charge_of_the_bound_molecule_e": 0.15, "binding_energy_eV": {"r²SCAN+rVV10": -1.71, "rev-vdW-DF2": -1.52, "optB88-vdW": -1.96, "HSE06-D3(BJ)": -1.72, "ωB97M-V": -1.78, "spread": "0.44 eV (26%)"}, "vibrations": "calculated", "desorption": {"log10_prefactor_per_second_at_250_C": 22.7, "log10_rate_constant_per_second": {"r²SCAN+rVV10": [4.2, 7.7, 10.1], "rev-vdW-DF2": [6.4, 9.5, 11.6], "optB88-vdW": [1.2, 5.3, 8.1], "HSE06-D3(BJ)": [4.0, 7.6, 10.0], "ωB97M-V": [3.2, 7.0, 9.5], "spread": [5.2, 4.2, 3.5]}}}, "fastest_reaction_by_r²SCAN+rVV10_at_250_C": {"equation": "O–H* + Hf(NEtMe)₄ → O–Hf(NEtMe)₃* + HNEtMe, with further changes of bonds", "doubts": ["Some of these results are doubtful; see the notes after them."], "sort": "exchange of its NEtMe with the face's O–H", "reaction_energy_with_the_by_product_in_the_gas_eV": {"r²SCAN+rVV10": -2.05, "rev-vdW-DF2": -2.0, "optB88-vdW": -2.23, "HSE06-D3(BJ)": -2.17, "ωB97M-V": -2.01, "spread": "0.23 eV (11%)"}, "desorption_barrier_of_the_by_product_eV": {"r²SCAN+rVV10": 1.4, "rev-vdW-DF2": 1.27, "optB88-vdW": 1.49, "HSE06-D3(BJ)": 1.35, "ωB97M-V": 1.51, "spread": "0.24 eV (17%)"}, "vibrations": "calculated", "notes_on_the_results": {"doubts": ["No barrier was found on the path to its product, so its rate is an upper limit.", "Bonds other than its own changed too, and the energies include that."]}}, "log10_rate_of_the_fastest_reaction_per_site_per_second": {"r²SCAN+rVV10": [4.1, 4.1, 4.0], "rev-vdW-DF2": [4.1, 4.1, 4.0], "optB88-vdW": [4.1, 4.1, 4.0], "HSE06-D3(BJ)": [4.1, 4.1, 4.0], "ωB97M-V": [4.1, 4.1, 4.0], "spread": [0.0, 0.0, 0.0]}}}, "comparison": {"about": "These are calculated steps on ideal slabs, and no forecast of whether or where a film grows, even where the methods agree. A rule that we built on such steps called 22 of 50 published cases of selective deposition rightly (44%), where always saying “no selectivity” gets 25. What follows comes from the same states as the rates above. The precursor's uptake is how often an empty site gains it for at least a second. Where the bound molecule stays that long, every collision is assumed to count, less any that a calculated saddle before that state turns back. Otherwise it's the collisions times the chance of its likeliest reaction that leaves its central atom there. It has a range where a product can fall back or carry that atom off, or where the whole molecule, if it ignored its neighbours, would fill most sites but leaves within a second, as the further step that uses that state up takes a second or no time. Where r²SCAN+rVV10 has a by-product leave within that second, its calculated exit is the further step, and gives no range.", "log10_of_the_precursor's_uptake_on_H-covered Ru_over_that_on_SiO₂": {"r²SCAN+rVV10": [-4.8, -5.3, -5.5], "rev-vdW-DF2": [-7.3, -7.3, -7.2], "optB88-vdW": ["-4.4 to 0.0", -4.9, -5.2], "spread": [7.3, 2.4, 2.0]}, "at_250_C": "By r²SCAN+rVV10, on H-covered Ru the precursor is taken up by reacting (Hf(NEtMe)₄ → C₁₂H₃₁HfN₄* + H*, by C–H scission), at about 10^-1 s⁻¹. On H-covered Ru that holds only if the H that it loses doesn't return. On H-covered Ru every H is taken to stay, but some may leave as H₂ at this temperature, and the uptake at the freed atoms, which is left out, could be far faster and so overturn any lead of the other face's. On SiO₂ the precursor is taken up by reacting (O–H* + Hf(NEtMe)₄ → O–Hf(NEtMe)₃* + HNEtMe, with further changes of bonds), at about 10^4 s⁻¹. On SiO₂ DFT didn't search for a barrier on the way to that path's start, so the rate may be too high. Its calculated uptake is at least tenfold faster on SiO₂ by all 3 methods."}, "run_times": {"about": "Measured hours of all the calculations that this pair draws on, most of which other records share. A card is a GPU.", "programs": ["dft", "dft", "PET-MAD-S 1.6.0", "dft-python", "simple-dftd3 1.7"], "r²SCAN+rVV10": {"core_hours": 1009.15}, "rev-vdW-DF2": {"core_hours": 47.76}, "optB88-vdW": {"core_hours": 25.81}, "HSE06-D3(BJ)": {"core_hours": 1.03, "card_hours": 0.02}, "ωB97M-V": {"core_hours": 5.09, "card_hours": 0.04}, "searches, and other runs": {"core_hours": 177.04, "card_hours": 0.06}}}